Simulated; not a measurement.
{"formula": "Sc3FeAu2", "space_group": "P4/mmm", "property": "magnetocrystalline anisotropy and orbital moments", "method": {"name": "r²SCAN with spin–orbit coupling, in the projected form, by second variation, summed by tetrahedra", "program": "dft", "known_error": "On 20 ferromagnetic metals in our tests, given their measured structures and orders, it had the measured easy direction for 16 and the anisotropy constant within a factor of two for 10, but another order can reverse its sign. r²SCAN has no unique form for spins that can tilt. On 60 random magnets with small cells, in the DFT code but with smearing, older PAW data and coarser k-meshes, the spin–orbit part in its multicollinear form, which we trust less, differed from the projected form's by a median of 21%, and had the other sign for 6. In the projected form, second variation came within 10% of self-consistent runs for 56 of the 58 of those that had both."}, "notes": ["The anisotropy is for 0 K, and includes the dipolar energy. We haven't tested the orbital moments against measurements.", "An element's sites are numbered as they come in the structure.", "The remaining notes are on the crystal's structure and ground state.", "r²SCAN puts the magnetic metals Cr, Fe and Co too low in energy beside many of their compounds, so one that has been made can seem unstable, most of all where that element is among its competing phases.", "r²SCAN can give a metal moments that are too large, or that the real one lacks, and can choose the wrong order."], "caution": "Some of these results are doubtful; see the notes after them.", "structure": {"cell": {"a": 3.306, "c": 10.109}, "sites": [["Sc", "1a", 0, 0, 0], ["Sc", "2g", 0, 0, 0.3469], ["Fe", "1d", 0.5, 0.5, 0.5], ["Au", "2h", 0.5, 0.5, 0.1711]], "relaxed_in": "r²SCAN", "starting_structure": "a calculated one from the Alexandria database"}, "values": {"anisotropy_constant_MJ_per_m3": 0.36, "anisotropy_energy_meV_per_magnetic_atom": 0.25, "easy_axis": "c", "direction_is_clear_of_the_k_point_error": false, "orbital_moments_μB": {"spins along c": {"Sc2": 0.007, "Fe": 0.06}, "spins along a": {"Sc2": -0.006, "Fe": 0.06}}}, "ground_state": {"method": "r²SCAN", "program": "dft", "energy_above_hull_meV_per_atom": 93, "magnetic_order": "antiferromagnetic"}, "notes_on_the_results": {"notes": ["In the calculated order, spins are parallel out to 9.92 Å, and opposed in all of the Fe–Fe pairs at 10.11 Å and in none at 10.45 Å. The real crystal's pattern can be another.", "Spin–orbit coupling is added to the collinear state by second variation. In r²SCAN the spin moments within atomic spheres are Sc2 ±0.34, Fe ±2.39 μB. The magnetic atoms are taken to be those of Fe.", "The easy axis comes out as c. Spins at right angles to it, along a, cost 0.250 meV per magnetic atom more, so K = 0.363 MJ/m³, to within about 0.278 from the k-points and how they are summed. K is too near its error, so which direction is easier isn't settled.", "In meV per magnetic atom, the energy along a less that along c is made of −0.002 from spin–orbit coupling in second variation with smearing, +0.274 from removing the smearing and −0.022 from the dipolar fields between the atoms (without a sample's shape). Half the change in each element's spin–orbit energy is Sc +0.067, Fe −0.149, Au +0.086. That splits what two elements cause together equally between them, and would add up to the first part if second order were exact. The shares leave out what removing the smearing adds, so they are at best a rough guide to which element causes the anisotropy.", "Orbital moments are means over a site's atoms, projected on orthogonalised (Löwdin) atomic orbitals, in second variation, and positive where parallel to the atom's spin.", "The elements' parts nearly cancel, so second variation may be far off a self-consistent result.", "The dipolar part is summed over the spin density of the run without spin–orbit coupling. It leaves out each atom's field on itself, taking an atom to be all the points that lie nearest to it. With touching spheres as the atoms, it would be −0.020 meV per magnetic atom, in place of −0.022.", "In its projected form, r²SCAN sees the spin density only along the direction that is being tested, so a tilt of the spins away from that direction has no exchange field.", "By the DFT code's own check, second variation's spin–orbit part may be off even in sign, through terms of higher order in the coupling or too coarse a k-mesh.", "The finest k-mesh has 5,292 points. The directions' energies are summed on it by tetrahedra, which have no smearing but converge more slowly with the k-mesh. The density, the spin and orbital moments and the elements' shares have a Gaussian smearing of 0.1 eV. The PAW data and the cutoff, of 561 eV, are the defaults of the DFT code."]}, "run_times": {"this_property": ["r²SCAN single point (12 atoms, 196 k-points, spin-polarised): 2.1 min on 8 vCPUs (Intel Xeon).", "NumPy and SciPy, dipolar sum over the spin density: 13 s on 8 vCPUs (Intel Xeon).", "r²SCAN single point with force-theorem magnetic anisotropy, continued from the converged state, 3 runs (12 atoms, 196 k-points, spin-polarised): from 4.8 min to 26 min (5,292-point k-mesh for the non-self-consistent bands) on 8 vCPUs (Intel Xeon), summing to 45 min.", "Together these used 6.2 vCPU-hours."]}}